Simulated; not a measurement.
{"material": "amorphous SiO₂/largely crystalline HfO₂ with an oxide layer of 50% Ce and 50% Nb", "family": "dipole layers between amorphous silica and largely crystalline hafnia", "design": {"dopant": "Nb", "codopant": "Ce", "share": 50}, "added_cations_1e14_per_cm2": {"Ce": 3.63, "Nb": 3.63}, "method": "Learned potentials made this structure. NEP89 quenched the two films, and PET-MAD relaxed them, and then, with every mass set to 25 u, melted the middle of the stack at 5000 K, held it at 3200 K for 4.5 ps, cooled it to 1400 K in 9 ps and then to 100 K, and relaxed it. r²SCAN at 500 eV (PAW, Γ point, dipole correction) then relaxed it for up to 12 steps, towards 0.12 eV/Å. Atoms tagged 0 stayed where the potentials put them, and those tagged 2 moved as one body. The undoped stacks' and crystalline oxides' values were calculated beforehand in the DFT code, with the same PAW files. A threshold shift is the vacuum step of a blank, which is the same stack with a layer of HfO₂, less this stack's.", "check_against_measurements": "This method missed its check: for six elements, differences between mean shifts were 0.32 V off, where 0.25 was allowed and predicting no change gives 0.44. That supports a large change's direction, and not its size. The other quantities are unchecked. No measured shift was compared for Ce. No measured shift was compared for Nb.", "limits": "There is no silicon channel, gate metal or fixed charge, and the layer was put at the interface by hand. The potentials have no explicit long-range electrostatics. PET-MAD's energies favour large dipoles more than r²SCAN's do, so it probably exaggerates differences between layers. The slab's free faces can set its gap. The melt's height is fixed by an assumed volume for each oxide, which the added thickness mostly repeats.", "note": "This is one small glass. Its step scatters from glass to glass by 0.6 to 1.2 V, depending on the layer, so only the mean of many is a prediction. A state's shares are as the DFT code divides it among the atoms, and another division would give other shares.", "zero_of_the_shifts": "The blank only adds HfO₂ to HfO₂, which should shift nothing, yet its vacuum step lies 0.26 ± 0.05 V from that of the stack with no layer, for an unknown cause. So the zero of these shifts is unsure by about that much, and those from the blank were mostly more negative than the measured ones.", "threshold_shift_of_all_cells_V": {"mean": -0.477, "standard_error": 0.052, "cells": 123, "mean_from_the_stack_with_no_layer": -0.204}, "r2SCAN": {"vacuum_step_hafnia_less_silica_eV": -0.671, "slab_gap_eV": 1.413, "highest_filled_state_shares": {"O": 0.95, "Si": 0.0, "Hf": 0.05, "Nb": 0.0, "Ce": 0.0}, "lowest_empty_state_shares": {"O": 0.04, "Si": 0.0, "Hf": 0.0, "Nb": 0.0, "Ce": 0.96}, "threshold_shift_V": -1.714, "largest_force_left_eV_per_angstrom": 0.077, "dopants": {"Ce": {"effective_coordination_number": 4.46, "oxygen_bond_angstrom": 2.187, "share_of_its_oxygens_on_Si": 0.28, "share_of_its_oxygens_on_Hf": 0.5}, "Nb": {"effective_coordination_number": 4.97, "oxygen_bond_angstrom": 1.937, "share_of_its_oxygens_on_Si": 0.32, "share_of_its_oxygens_on_Hf": 0.47}}, "Si_O_Si_bridges": 41, "oxygens_on_one_Si": 14, "O_O_bonds": 0}, "structure_from_the_learned_potentials": {"cell_angstrom": [10.5, 10.5, 30.0], "elements": "O Si Si Si O O O Si O O O Si Si O Si O Si Si Si O Si O O Si O O O Si Si O O O O O Si O O Si O O Si O O O O Si O O Si O O O O Si O Si O O O Si Si O O Si O O O O O O O O Hf O O Hf O O O O Hf O O Hf Hf O Hf O O O Hf O Hf O O O O O Hf O Hf O O O Hf O O Hf O O Hf Hf O O Hf O O O O Hf Hf O O O O Hf O Hf O O Hf O O O Hf O O O Hf O Hf O O Hf O O O O Nb O O O Ce O Nb O Ce Nb O O Nb O O Ce O O O O Ce O", "tags": "11100011111001000110111001011001110001011000001100101011000001110010000121212211121221122211111221212111221211112122221122111122221211222222112111111111111111111111111111", "positions_angstrom": [[3.308, 3.105, 12.104], [4.011, 4.471, 11.561], [6.736, 6.953, 9.311], [1.159, 3.825, 6.143], [6.919, 7.622, 6.159], [6.469, 1.469, 6.38], [9.871, 4.274, 10.075], [8.282, 4.232, 10.53], [8.514, 8.332, 11.974], [7.278, 0.001, 11.177], [3.298, 8.315, 10.833], [8.874, 3.632, 6.468], [10.361, 4.846, 8.644], [3.936, 4.586, 15.551], [3.841, 4.795, 5.947], [1.033, 4.197, 7.73], [7.846, 0.888, 7.057], [8.134, 1.026, 10.161], [3.204, 9.871, 10.349], [4.77, 3.497, 5.548], [4.664, 6.003, 16.047], [9.74, 0.777, 10.284], [1.947, 6.963, 18.89], [8.081, 8.376, 7.042], [1.217, 0.791, 8.38], [8.199, 4.431, 12.113], [1.856, 8.238, 7.56], [4.837, 8.39, 14.127], [0.454, 10.49, 9.557], [8.982, 2.022, 6.762], [10.392, 9.069, 9.012], [5.407, 4.843, 12.266], [6.309, 7.803, 10.667], [5.405, 6.931, 14.821], [2.26, 1.358, 7.277], [3.602, 4.779, 7.546], [3.718, 9.927, 8.77], [7.021, 8.91, 11.681], [2.317, 4.683, 5.354], [7.779, 2.62, 10.416], [3.713, 1.554, 12.449], [7.567, 8.204, 8.602], [1.594, 2.268, 6.128], [10.159, 4.002, 5.517], [4.715, 6.122, 5.625], [6.066, 3.047, 6.431], [3.03, 5.775, 11.668], [5.096, 1.618, 13.273], [0.318, 7.854, 8.036], [0.245, 6.421, 8.81], [1.63, 10.216, 10.61], [8.157, 9.908, 6.501], [0.38, 8.126, 15.063], [4.162, 3.597, 8.488], [10.362, 9.873, 13.287], [2.753, 7.325, 12.017], [7.372, 3.883, 5.906], [3.384, 2.216, 8.089], [7.768, 0.681, 8.643], [3.17, 9.232, 7.394], [5.41, 7.195, 6.635], [4.183, 4.112, 9.982], [7.456, 5.532, 9.816], [10.468, 9.372, 16.089], [5.585, 6.609, 8.15], [2.811, 0.039, 6.5], [4.005, 0.504, 11.186], [9.612, 7.793, 6.915], [8.996, 4.578, 7.791], [4.389, 8.449, 6.703], [5.712, 3.369, 8.003], [3.507, 7.867, 13.343], [4.244, 0.028, 24.217], [1.194, 5.0, 17.228], [5.716, 0.03, 22.832], [0.634, 5.227, 19.34], [2.951, 8.786, 24.589], [8.236, 7.028, 22.638], [5.613, 1.351, 17.135], [7.036, 8.946, 20.824], [3.373, 0.029, 20.557], [8.24, 3.529, 22.639], [10.114, 10.435, 19.01], [4.244, 3.529, 24.22], [6.828, 5.282, 23.124], [6.06, 9.0, 17.43], [1.541, 6.88, 16.492], [5.711, 7.03, 22.83], [0.145, 1.778, 24.64], [0.144, 8.78, 24.642], [7.245, 10.461, 16.825], [7.052, 4.028, 14.538], [8.532, 3.519, 20.502], [4.386, 8.708, 20.797], [4.411, 5.299, 20.685], [2.991, 0.03, 22.631], [5.392, 8.778, 24.645], [9.576, 8.743, 20.768], [9.496, 3.529, 24.22], [1.856, 8.769, 20.936], [1.578, 5.283, 23.118], [1.938, 1.685, 20.961], [7.189, 3.557, 19.001], [1.985, 3.604, 19.184], [1.581, 1.781, 23.117], [0.46, 7.032, 22.827], [4.655, 7.086, 18.995], [6.831, 1.779, 23.125], [3.456, 7.025, 16.453], [4.462, 1.78, 20.754], [3.236, 6.988, 20.511], [8.534, 6.956, 20.522], [5.716, 3.53, 22.833], [1.853, 5.366, 21.005], [1.58, 8.782, 23.115], [0.465, 0.031, 22.826], [0.143, 5.28, 24.642], [5.389, 5.28, 24.646], [9.56, 1.92, 13.194], [5.88, 5.22, 19.134], [9.494, 7.03, 24.22], [8.242, 0.023, 22.639], [7.122, 5.264, 20.956], [9.668, 1.791, 20.736], [9.933, 3.58, 18.905], [8.592, 0.092, 20.49], [2.989, 3.532, 22.636], [9.499, 0.027, 24.219], [8.202, 5.282, 24.593], [8.205, 1.782, 24.594], [0.59, 8.676, 19.349], [2.949, 5.285, 24.589], [4.907, 10.444, 19.138], [6.072, 8.764, 13.036], [6.83, 8.78, 23.123], [2.984, 7.039, 22.634], [0.464, 3.532, 22.827], [2.952, 1.782, 24.588], [4.241, 7.031, 24.218], [5.393, 1.779, 24.646], [5.919, 1.88, 19.237], [9.655, 5.242, 20.798], [8.202, 8.779, 24.596], [3.383, 3.518, 20.564], [8.924, 9.419, 16.456], [5.731, 5.58, 17.137], [7.128, 1.753, 20.965], [1.152, 2.883, 14.656], [10.066, 8.017, 13.143], [4.481, 9.57, 15.147], [0.544, 0.336, 15.655], [1.617, 5.61, 14.915], [3.754, 0.4, 16.889], [7.462, 0.91, 15.055], [2.121, 3.99, 15.777], [8.994, 6.722, 13.949], [7.075, 5.723, 13.412], [0.547, 1.153, 13.867], [2.327, 0.986, 13.137], [2.616, 2.188, 16.803], [5.793, 8.556, 19.296], [0.933, 8.764, 17.266], [7.132, 7.049, 19.1], [7.196, 2.182, 13.526], [1.117, 7.439, 12.231], [2.308, 0.004, 18.821], [4.697, 3.509, 18.949], [9.963, 6.968, 18.973], [0.749, 1.811, 19.044], [7.577, 0.534, 18.726]]}, "structure_after_r2SCAN": {"cell_angstrom": [10.5, 10.5, 30.0], "elements": "O Si Si Si O O O Si O O O Si Si O Si O Si Si Si O Si O O Si O O O Si Si O O O O O Si O O Si O O Si O O O O Si O O Si O O O O Si O Si O O O Si Si O O Si O O O O O O O O Hf O O Hf O O O O Hf O O Hf Hf O Hf O O O Hf O Hf O O O O O Hf O Hf O O O Hf O O Hf O O Hf Hf O O Hf O O O O Hf Hf O O O O Hf O Hf O O Hf O O O Hf O O O Hf O Hf O O Hf O O O O Nb O O O Ce O Nb O Ce Nb O O Nb O O Ce O O O O Ce O", "tags": "11100011111001000110111001011001110001011000001100101011000001110010000121212211121221122211111221212111221211112122221122111122221211222222112111111111111111111111111111", "positions_angstrom": [[3.413, 3.184, 12.156], [4.133, 4.521, 11.558], [6.746, 6.945, 9.305], [1.159, 3.825, 6.143], [6.919, 7.622, 6.159], [6.469, 1.469, 6.38], [9.896, 4.257, 10.068], [8.312, 4.234, 10.533], [8.593, 8.299, 11.907], [7.332, -0.006, 11.14], [3.406, 8.382, 10.839], [8.874, 3.632, 6.468], [10.361, 4.846, 8.644], [4.112, 4.673, 15.389], [3.841, 4.795, 5.947], [1.033, 4.197, 7.73], [7.846, 0.888, 7.057], [8.163, 1.037, 10.147], [3.237, 9.921, 10.347], [4.77, 3.497, 5.548], [4.846, 6.052, 15.941], [9.766, 0.802, 10.258], [2.186, 7.072, 18.742], [8.081, 8.376, 7.042], [1.217, 0.791, 8.38], [8.295, 4.443, 12.114], [1.856, 8.238, 7.56], [4.98, 8.453, 14.081], [0.471, 10.486, 9.556], [8.982, 2.022, 6.762], [10.392, 9.069, 9.012], [5.564, 4.849, 12.199], [6.352, 7.79, 10.669], [5.575, 7.002, 14.729], [2.26, 1.358, 7.277], [3.602, 4.779, 7.546], [3.718, 9.927, 8.77], [7.115, 8.912, 11.631], [2.317, 4.683, 5.354], [7.795, 2.626, 10.428], [3.806, 1.614, 12.425], [7.567, 8.204, 8.602], [1.594, 2.268, 6.128], [10.159, 4.002, 5.517], [4.715, 6.122, 5.625], [6.066, 3.047, 6.431], [3.186, 5.846, 11.676], [5.202, 1.632, 13.224], [0.318, 7.854, 8.036], [0.245, 6.421, 8.81], [1.652, 10.216, 10.607], [8.157, 9.908, 6.501], [0.58, 8.231, 14.967], [4.162, 3.597, 8.488], [10.37, 9.957, 13.259], [2.875, 7.388, 12.019], [7.372, 3.883, 5.906], [3.384, 2.216, 8.089], [7.768, 0.681, 8.643], [3.17, 9.232, 7.394], [5.41, 7.195, 6.635], [4.194, 4.115, 9.979], [7.485, 5.535, 9.818], [10.681, 9.482, 15.987], [5.585, 6.609, 8.15], [2.811, 0.039, 6.5], [4.03, 0.604, 11.122], [9.612, 7.793, 6.915], [8.996, 4.578, 7.791], [4.389, 8.449, 6.703], [5.712, 3.369, 8.003], [3.626, 7.947, 13.338], [4.545, 0.15, 24.074], [1.41, 5.088, 17.086], [6.017, 0.151, 22.689], [0.89, 5.335, 19.22], [3.252, 8.907, 24.446], [8.537, 7.149, 22.495], [5.844, 1.47, 17.002], [7.325, 9.069, 20.659], [3.66, 0.161, 20.42], [8.54, 3.65, 22.496], [10.384, 10.534, 18.882], [4.545, 3.65, 24.077], [7.129, 5.403, 22.98], [6.335, 9.101, 17.295], [1.738, 6.986, 16.397], [6.012, 7.151, 22.687], [0.446, 1.9, 24.497], [0.445, 8.902, 24.499], [7.474, 10.58, 16.71], [7.198, 4.205, 14.497], [8.804, 3.646, 20.363], [4.677, 8.827, 20.664], [4.69, 5.424, 20.54], [3.292, 0.151, 22.488], [5.693, 8.899, 24.502], [9.854, 8.847, 20.647], [9.797, 3.65, 24.077], [2.148, 8.907, 20.768], [1.878, 5.405, 22.975], [2.223, 1.803, 20.809], [7.447, 3.68, 18.866], [2.245, 3.729, 19.043], [1.882, 1.902, 22.974], [0.761, 7.154, 22.684], [4.898, 7.22, 18.837], [7.132, 1.9, 22.982], [3.652, 7.085, 16.353], [4.75, 1.902, 20.63], [3.506, 7.11, 20.364], [8.795, 7.069, 20.379], [6.017, 3.651, 22.69], [2.142, 5.488, 20.86], [1.881, 8.903, 22.972], [0.766, 0.152, 22.683], [0.444, 5.402, 24.5], [5.69, 5.402, 24.503], [9.658, 2.005, 13.053], [6.135, 5.335, 19.008], [9.795, 7.151, 24.076], [8.543, 0.144, 22.496], [7.407, 5.382, 20.81], [9.954, 1.914, 20.584], [10.179, 3.715, 18.775], [8.875, 0.212, 20.352], [3.29, 3.653, 22.493], [9.8, 0.148, 24.076], [8.503, 5.403, 24.45], [8.506, 1.903, 24.451], [0.831, 8.769, 19.23], [3.25, 5.407, 24.446], [5.195, 10.563, 19.01], [6.201, 8.81, 12.997], [7.13, 8.901, 22.98], [3.285, 7.16, 22.49], [0.764, 3.653, 22.684], [3.253, 1.904, 24.445], [4.542, 7.153, 24.075], [5.694, 1.9, 24.502], [6.191, 2.009, 19.118], [9.939, 5.371, 20.68], [8.503, 8.9, 24.453], [3.648, 3.639, 20.423], [9.136, 9.512, 16.341], [5.937, 5.648, 17.006], [7.421, 1.866, 20.817], [1.18, 3.006, 14.57], [10.193, 8.115, 13.098], [4.664, 9.648, 15.085], [0.719, 0.459, 15.564], [1.8, 5.752, 14.778], [3.962, 0.571, 16.762], [7.68, 1.053, 14.943], [2.266, 4.121, 15.605], [9.136, 6.83, 13.95], [7.243, 5.88, 13.357], [0.63, 1.285, 13.79], [2.426, 1.046, 13.118], [2.823, 2.345, 16.605], [6.058, 8.672, 19.168], [1.18, 8.903, 17.148], [7.378, 7.152, 18.96], [7.294, 2.359, 13.474], [1.244, 7.517, 12.198], [2.622, 0.206, 18.641], [4.95, 3.613, 18.814], [10.204, 7.074, 18.818], [1.005, 1.935, 18.911], [7.867, 0.679, 18.568]]}, "run_times": ["melt and quench of 2 cells with the learned potential PET-MAD, 64 runs (170 atoms): 2,594 to 6,460 s each on 4 vCPUs (AMD EPYC, Intel Xeon).", "r²SCAN relaxation, 128 runs (170 atoms): 470 to 13,228 s each on 16 vCPUs (AMD EPYC, Intel Xeon).", "HSE06 single point, 4 runs (170 atoms): 803 to 1,091 s each on 16 vCPUs (AMD EPYC)."]}